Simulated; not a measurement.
{"material": "amorphous SiO₂/largely crystalline HfO₂ with an oxide layer of 75% Pm and 25% Pb", "family": "dipole layers between amorphous silica and largely crystalline hafnia", "design": {"dopant": "Pm", "codopant": "Pb", "share": 25}, "added_cations_1e14_per_cm2": {"Pb": 1.81, "Pm": 5.44}, "method": "Learned potentials made this structure. NEP89 quenched the two films, and PET-MAD relaxed them, and then, with every mass set to 25 u, melted the middle of the stack at 5000 K, held it at 3200 K for 4.5 ps, cooled it to 1400 K in 9 ps and then to 100 K, and relaxed it. r²SCAN in our DFT code at 500 eV (PAW, Γ point, dipole correction) then relaxed it for up to 12 steps, towards 0.12 eV/Å. Atoms tagged 0 stayed where the potentials put them, and those tagged 2 moved as one body. The undoped stacks' and crystalline oxides' values were calculated beforehand in our DFT code, with the same PAW files. A threshold shift is the vacuum step of a blank, which is the same stack with a layer of HfO₂, less this stack's. The learned potential is poor for open 4f shells, so it melted La in place of Pm, and only the DFT relaxation tells the two apart. There Pm is trivalent, with its 4f electrons held in the core, so their levels are left out of the gap.", "check_against_measurements": "This method missed its check: for six elements, differences between mean shifts were 0.32 V off, where 0.25 was allowed and predicting no change gives 0.44. That supports a large change's direction, and not its size. The other quantities are unchecked. No measured shift was compared for Pb. No measured shift was compared for Pm.", "limits": "There is no silicon channel, gate metal or fixed charge, and the layer was put at the interface by hand. The potentials have no explicit long-range electrostatics. PET-MAD's energies favour large dipoles more than r²SCAN's do, so it probably exaggerates differences between layers. The slab's free faces can set its gap. The melt's height is fixed by an assumed volume for each oxide, which the added thickness mostly repeats.", "note": "This is one small glass. Its step scatters from glass to glass by 0.6 to 1.2 V, depending on the layer, so only the mean of many is a prediction. A state's shares are as our DFT code divides it among the atoms, and another division would give other shares.", "caution": "Some of these results are doubtful; see the notes after them.", "zero_of_the_shifts": "The blank only adds HfO₂ to HfO₂, which should shift nothing, yet its vacuum step lies 0.26 ± 0.05 V from that of the stack with no layer, for an unknown cause. So the zero of these shifts is unsure by about that much, and those from the blank were mostly more negative than the measured ones.", "threshold_shift_of_all_cells_V": {"mean": -0.621, "standard_error": 0.069, "cells": 128, "mean_from_the_stack_with_no_layer": -0.356}, "r2SCAN": {"vacuum_step_hafnia_less_silica_eV": -1.367, "slab_gap_eV": 3.761, "highest_filled_state_shares": {"O": 0.95, "Si": 0.02, "Hf": 0.0, "Pm": 0.03, "Pb": 0.0}, "lowest_empty_state_shares": {"O": 0.41, "Si": 0.01, "Hf": 0.05, "Pm": 0.02, "Pb": 0.52}, "threshold_shift_V": -0.538, "largest_force_left_eV_per_angstrom": 0.2, "dopants": {"Pb": {"effective_coordination_number": 3.59, "oxygen_bond_angstrom": 2.417, "share_of_its_oxygens_on_Si": 0.14, "share_of_its_oxygens_on_Hf": 0.71}, "Pm": {"effective_coordination_number": 4.83, "oxygen_bond_angstrom": 2.331, "share_of_its_oxygens_on_Si": 0.57, "share_of_its_oxygens_on_Hf": 0.5}}, "Si_O_Si_bridges": 40, "oxygens_on_one_Si": 17, "O_O_bonds": 0}, "structure_from_the_learned_potentials": {"cell_angstrom": [10.5, 10.5, 30.0], "elements": "O O O O O Si O Si O O O O Si O Si O Si O Si O O O O Si O Si Si Si O Si O O O Si O Si Si O Si Si O O Si O O Si O Si O O O O O O O Si Si O O O O Si O O O O O O Si O O Si O Hf O O O O Hf Hf O O Hf O O Hf O O Hf O Hf O O O O O Hf O Hf O O O O O O O Hf O O O Hf Hf Hf O O Hf O Hf Hf O O O Hf Hf Hf O O O O O O Hf Hf Hf O O Hf O O O O O O Hf O O O Pm Pb O O O O Pm Pm O Pb Pm O O Pm Pm O", "tags": "0001011101010110011000000001011011100000001011011100110001011111101111011222212112112211212122221211222212212112211212122211112221121112111112121111111111111111111", "positions_angstrom": [[1.98, 3.914, 8.15], [7.871, 2.614, 8.268], [5.545, 5.747, 6.772], [5.247, 7.77, 10.588], [4.013, 0.08, 6.192], [2.446, 6.041, 13.167], [3.47, 6.055, 9.808], [1.969, 5.858, 16.033], [9.98, 6.447, 5.39], [7.14, 1.014, 12.286], [4.756, 4.007, 8.54], [4.332, 9.075, 15.072], [0.583, 4.335, 8.88], [5.609, 9.49, 12.699], [3.662, 7.411, 10.677], [0.914, 9.46, 9.129], [7.845, 2.907, 6.653], [3.04, 6.611, 16.971], [2.282, 10.171, 9.672], [8.814, 4.104, 6.132], [8.344, 1.584, 5.817], [6.611, 7.559, 8.449], [1.002, 4.284, 5.736], [5.262, 9.753, 6.808], [1.362, 9.98, 6.616], [8.335, 0.04, 6.34], [10.143, 5.045, 6.231], [8.201, 2.3, 12.174], [5.351, 8.254, 6.184], [6.775, 6.916, 15.909], [7.384, 3.221, 13.277], [2.798, 0.661, 8.443], [3.041, 8.806, 10.142], [6.953, 9.908, 11.846], [6.498, 0.03, 14.894], [9.176, 7.733, 6.029], [5.084, 4.227, 6.97], [10.095, 8.07, 7.325], [2.203, 3.553, 6.562], [0.196, 9.522, 7.681], [6.27, 3.27, 6.402], [4.989, 9.603, 8.395], [5.731, 9.227, 14.312], [9.394, 0.018, 7.595], [9.211, 0.858, 10.23], [4.313, 4.596, 10.018], [2.123, 1.965, 6.257], [3.045, 3.526, 14.447], [8.187, 9.018, 12.273], [3.279, 3.556, 10.701], [6.756, 10.362, 6.679], [8.835, 9.25, 5.411], [2.516, 4.3, 15.815], [6.731, 9.791, 10.239], [10.26, 2.956, 9.052], [2.582, 0.539, 6.844], [6.294, 7.138, 6.902], [1.892, 0.526, 10.971], [7.734, 7.048, 6.221], [5.544, 4.908, 11.023], [8.187, 3.105, 10.774], [10.5, 6.015, 11.554], [9.014, 5.66, 12.005], [4.428, 2.742, 14.773], [9.692, 1.946, 12.715], [10.331, 5.324, 7.833], [3.202, 7.107, 12.225], [0.572, 5.02, 10.317], [8.85, 2.24, 9.521], [1.921, 2.564, 13.84], [3.7, 4.014, 6.154], [5.901, 8.683, 9.406], [5.454, 4.891, 20.799], [1.906, 7.357, 23.082], [5.404, 0.674, 24.61], [0.156, 0.987, 22.784], [5.403, 3.481, 24.548], [0.745, 5.192, 19.557], [8.907, 2.107, 23.077], [5.519, 1.012, 19.169], [4.268, 2.624, 18.652], [1.904, 0.674, 24.605], [3.796, 3.597, 20.404], [5.309, 10.151, 20.658], [5.408, 8.734, 24.556], [5.407, 7.358, 23.086], [1.956, 6.657, 14.601], [1.98, 9.203, 16.901], [3.657, 10.023, 24.181], [6.556, 5.423, 15.281], [0.158, 10.025, 24.18], [6.698, 4.982, 18.618], [3.656, 0.988, 22.79], [8.906, 5.922, 24.607], [5.401, 5.92, 24.61], [7.16, 8.766, 22.605], [3.876, 8.649, 16.962], [0.156, 6.24, 22.788], [6.244, 1.924, 14.423], [5.345, 7.646, 21.008], [1.904, 5.921, 24.603], [3.656, 6.241, 22.787], [1.902, 3.481, 24.542], [7.155, 6.242, 22.794], [4.299, 10.295, 18.077], [3.649, 3.511, 22.592], [0.153, 4.77, 24.172], [3.75, 7.83, 18.983], [0.156, 8.761, 22.602], [0.252, 7.888, 18.772], [0.043, 3.54, 20.442], [3.652, 4.771, 24.174], [5.405, 2.107, 23.081], [8.83, 2.265, 20.942], [1.938, 7.565, 20.878], [7.157, 10.024, 24.186], [1.885, 10.091, 20.098], [1.905, 2.106, 23.074], [7.253, 8.978, 20.469], [1.909, 8.732, 24.551], [8.905, 3.483, 24.546], [0.151, 3.512, 22.589], [1.923, 6.578, 18.857], [5.382, 6.418, 19.393], [8.833, 1.087, 19.048], [9.899, 0.073, 17.612], [7.154, 3.515, 22.595], [7.156, 0.992, 22.796], [8.908, 8.733, 24.559], [6.836, 2.561, 16.068], [3.46, 4.793, 13.48], [7.154, 4.772, 24.179], [7.12, 3.708, 20.431], [3.609, 9.072, 20.551], [8.974, 7.672, 20.948], [8.911, 0.675, 24.607], [0.176, 8.862, 20.516], [1.964, 2.756, 20.848], [5.396, 2.29, 20.925], [3.523, 5.246, 19.216], [6.576, 7.842, 14.53], [3.665, 8.765, 22.6], [9.13, 10.15, 20.441], [8.907, 7.36, 23.087], [5.569, 7.192, 17.004], [0.343, 7.548, 11.393], [7.155, 10.312, 18.883], [8.952, 6.218, 18.641], [1.754, 0.793, 18.091], [7.08, 7.542, 19.169], [7.148, 2.339, 18.892], [10.36, 2.428, 18.824], [10.488, 10.086, 14.313], [10.273, 9.732, 11.815], [1.454, 2.755, 11.514], [8.805, 4.744, 20.398], [10.356, 1.654, 14.892], [5.404, 4.048, 16.929], [0.648, 6.044, 16.92], [8.265, 7.215, 16.485], [6.878, 5.611, 12.651], [10.278, 8.749, 16.251], [1.104, 5.322, 12.612]]}, "structure_after_r2SCAN": {"cell_angstrom": [10.5, 10.5, 30.0], "elements": "O O O O O Si O Si O O O O Si O Si O Si O Si O O O O Si O Si Si Si O Si O O O Si O Si Si O Si Si O O Si O O Si O Si O O O O O O O Si Si O O O O Si O O O O O O Si O O Si O Hf O O O O Hf Hf O O Hf O O Hf O O Hf O Hf O O O O O Hf O Hf O O O O O O O Hf O O O Hf Hf Hf O O Hf O Hf Hf O O O Hf Hf Hf O O O O O O Hf Hf Hf O O Hf O O O O O O Hf O O O Pm Pb O O O O Pm Pm O Pb Pm O O Pm Pm O", "tags": "0001011101010110011000000001011011100000001011011100110001011111101111011222212112112211212122221211222212212112211212122211112221121112111112121111111111111111111", "positions_angstrom": [[1.98, 3.914, 8.15], [7.871, 2.614, 8.268], [5.545, 5.747, 6.772], [5.275, 7.854, 10.552], [4.013, 0.08, 6.192], [2.788, 5.969, 13.177], [3.558, 6.051, 9.849], [2.371, 5.756, 16.006], [9.98, 6.447, 5.39], [7.339, 0.871, 12.29], [4.756, 4.007, 8.54], [4.737, 8.637, 14.879], [0.583, 4.335, 8.88], [6.024, 9.217, 12.597], [3.734, 7.428, 10.685], [0.914, 9.46, 9.129], [7.845, 2.907, 6.653], [3.471, 6.615, 16.839], [2.291, 10.172, 9.669], [8.814, 4.104, 6.132], [8.344, 1.584, 5.817], [6.611, 7.559, 8.449], [1.002, 4.284, 5.736], [5.262, 9.753, 6.808], [1.362, 9.98, 6.616], [8.335, 0.04, 6.34], [10.143, 5.045, 6.231], [8.536, 2.058, 11.956], [5.351, 8.254, 6.184], [7.417, 6.771, 15.817], [7.749, 2.985, 13.19], [2.798, 0.661, 8.443], [3.02, 8.809, 10.182], [7.275, 9.794, 11.717], [6.725, -0.223, 14.853], [9.176, 7.733, 6.029], [5.084, 4.227, 6.97], [10.095, 8.07, 7.325], [2.203, 3.553, 6.562], [0.196, 9.522, 7.681], [6.27, 3.27, 6.402], [4.989, 9.603, 8.395], [6.148, 8.925, 14.183], [9.394, 0.018, 7.595], [9.011, 1.116, 10.461], [4.449, 4.614, 10.049], [2.123, 1.965, 6.257], [3.57, 3.503, 14.462], [8.613, 9.043, 12.058], [3.474, 3.55, 10.766], [6.756, 10.362, 6.679], [8.835, 9.25, 5.411], [2.92, 4.22, 15.801], [6.919, 9.748, 10.136], [10.26, 2.956, 9.052], [2.582, 0.539, 6.844], [6.294, 7.138, 6.902], [1.89, 0.551, 10.958], [7.734, 7.048, 6.221], [5.744, 4.939, 10.952], [8.293, 3.328, 10.845], [10.81, 5.944, 11.649], [9.358, 5.63, 12.188], [5.006, 2.784, 14.828], [10.02, 1.801, 12.651], [10.331, 5.324, 7.833], [3.417, 7.121, 12.261], [0.678, 4.963, 10.339], [8.814, 2.442, 9.552], [2.5, 2.517, 13.787], [3.7, 4.014, 6.154], [5.949, 8.709, 9.38], [6.176, 4.848, 20.541], [2.616, 7.336, 22.861], [6.113, 0.653, 24.389], [0.865, 0.967, 22.563], [6.112, 3.46, 24.327], [1.429, 5.157, 19.518], [9.616, 2.086, 22.856], [6.19, 0.957, 19.01], [4.989, 2.592, 18.429], [2.613, 0.654, 24.384], [4.501, 3.569, 20.177], [6.035, 10.137, 20.524], [6.117, 8.714, 24.335], [6.116, 7.338, 22.866], [2.207, 6.559, 14.59], [2.578, 9.26, 16.739], [4.366, 10.002, 23.961], [7.23, 5.245, 15.248], [0.867, 10.004, 23.959], [7.526, 4.983, 18.428], [4.365, 0.968, 22.569], [9.616, 5.901, 24.386], [6.111, 5.9, 24.389], [7.869, 8.746, 22.384], [4.402, 8.535, 16.816], [0.865, 6.22, 22.567], [6.64, 1.662, 14.278], [6.048, 7.618, 20.769], [2.614, 5.9, 24.382], [4.365, 6.221, 22.566], [2.612, 3.461, 24.322], [7.865, 6.221, 22.574], [4.879, 10.199, 18.048], [4.359, 3.49, 22.372], [0.863, 4.75, 23.951], [4.421, 7.757, 18.804], [0.865, 8.741, 22.381], [0.93, 7.899, 18.594], [0.738, 3.45, 20.231], [4.361, 4.75, 23.953], [6.114, 2.086, 22.86], [9.494, 2.219, 20.7], [2.639, 7.562, 20.688], [7.867, 10.004, 23.965], [2.588, 10.084, 19.912], [2.614, 2.085, 22.853], [7.964, 8.961, 20.261], [2.618, 8.712, 24.33], [9.614, 3.462, 24.325], [0.86, 3.492, 22.368], [2.587, 6.516, 18.799], [6.102, 6.395, 19.125], [9.49, 1.069, 18.724], [10.4, 0.093, 17.206], [7.863, 3.495, 22.374], [7.865, 0.971, 22.575], [9.617, 8.713, 24.338], [7.637, 2.151, 15.8], [3.908, 4.825, 13.526], [7.863, 4.751, 23.958], [7.846, 3.692, 20.213], [4.344, 9.06, 20.318], [9.687, 7.664, 20.738], [9.62, 0.654, 24.386], [0.896, 8.894, 20.316], [2.676, 2.686, 20.63], [6.115, 2.258, 20.709], [4.193, 5.221, 19.066], [7.128, 7.643, 14.43], [4.374, 8.744, 22.379], [9.854, 10.14, 20.108], [9.616, 7.34, 22.866], [6.189, 7.051, 16.915], [0.71, 7.47, 11.545], [7.8, 10.299, 18.678], [9.677, 6.24, 18.57], [2.566, 0.819, 17.892], [7.803, 7.541, 18.973], [7.795, 2.357, 18.59], [11.053, 2.364, 18.586], [10.882, 9.935, 14.276], [10.703, 9.602, 12.027], [1.712, 2.765, 11.651], [9.532, 4.701, 20.22], [10.617, 1.525, 14.932], [6.514, 3.724, 16.844], [1.092, 5.911, 16.945], [8.904, 7.136, 16.387], [7.267, 5.139, 12.581], [10.889, 8.646, 16.167], [1.494, 5.172, 12.58]]}, "notes_on_the_results": {"known_limit": "Where our DFT code holds a lanthanide's 4f shell in the core, it uses pslibrary's PAW files with an added f projector. That projector was set by agreement with VASP, so a repeat in VASP isn't wholly independent. "}, "run_times": ["melt and quench of 2 cells with the learned potential PET-MAD, 64 runs (163 atoms): 2,333 to 4,987 s each on 4 vCPUs (AMD EPYC, Intel Xeon).", "r²SCAN relaxation in our DFT code, 128 runs (163 atoms): 156 to 1,598 s each on 16 vCPUs (AMD EPYC, Intel Xeon).", "HSE06 single point in our DFT code, 4 runs (163 atoms): 1,265 to 1,348 s each on 16 vCPUs (AMD EPYC, Intel Xeon)."]}